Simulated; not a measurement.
{"material": "amorphous Y₁O₁.₀₉N₀.₂₇ on monolayer WSe₂", "family": "amorphous insulators on monolayer channels", "design": {"channel": "WSe2", "host": "Y", "guest": null, "share": 0.4, "nitrogen": 0.2}, "what": "one periodic stack of amorphous Y₁O₁.₀₉N₀.₂₇ and monolayer WSe₂, with two interfaces", "formula": "W12Y50H8N14O58Se24", "method": "A stack is periodic, with one perfect trigonal prismatic sheet of 12 formula units between the two faces of a film of the insulator. The film was melted and quenched alone by the learned potential PET-MAD, with every mass set to 25 u, and four hydrogens on each face, which extra anions balance (two H₂O in an oxide). Restraints kept it within 21 Å, the anions apart, and each hydrogen on an anion near its face. That potential, with D3's dispersion, laid the sheet on the film and set the stack's height. Then r²SCAN+rVV10 relaxed its atoms for up to about eight steps at Γ, and r²SCAN at one other k-point lined up the sheet and the film's middle by the potentials at their atoms. The insulator's edges are medians over 6 cells of the glass alone, which PET-MAD quenched and r²SCAN relaxed. They are from PBE0 with 1/ε∞ of exact exchange, in one snapshot of PET-MAD's zero-point and 300 K vibrations. The sheet is cut from the 2H crystal, as r²SCAN+rVV10 relaxes that. Its edges are the free sheet's in HSE06, each moved as spin–orbit coupling moves r²SCAN's. The code is our DFT code, but for the crystal, the spin–orbit shifts and the glass's ε∞, which are VASP's.", "check_against_measurements": {"summary": "This method failed its check, against 20 barriers for holes by photoemission on MoS₂ and WS₂ of one or more layers. A change of insulator was 1.31 eV off (root mean square), where 0.5 was allowed and predicting no change gives 1.28. The values were 1.0 eV off, and the worst, one each of TiO₂ and ZnO, 2.5 eV. Three changes of channel on silica were 0.95 eV off, against 0.57. Six conduction edges by internal photoemission were from 0.4 eV too low to 1.4 eV too high. These figures are from before hydrogen was tethered to the anions in the melt. The channel's gap, which the barrier for electrons subtracts, is unchecked, as are the density, the permittivity and the bonds.", "properties": {}}, "caveats": ["The barriers rest on the dipoles of the film's faces, which the potential and the assumed amount of hydrogen set, and the standard errors leave that out. The potential feels no long-range field, and nothing keeps a film unpolarised. So a stack's barriers are for the film's middle, between faces whose own can differ by 2 eV. An insulator that is grown on a sheet may meet it quite differently, and its screening of the sheet's gap isn't included.", "A stack has a gap if r²SCAN gives it over 0.3 eV at its one k-point. The others are averaged in, and the mean is unsound if they are the majority.", "By our own rule, a cell is partly crystallised if its cations' strongest Bragg peak is over half a perfect crystal's. Glassy ones have 0.15 to 0.4 of it, and some lie between.", "The hybrid's gaps of these glasses can miss those of real films by about 2 eV either way. Silica's is 9.9 eV against a measured 8.9 (Afanas'ev and Stesmans, 2000).", "The quick quench leaves defects in some films, such as molecules of water, or silicon with under four anions."], "this_stack": {"electron_barrier_ev": 2.019, "hole_barrier_ev": 0.018, "r2scan_gap_at_one_k_point_ev": 0.856}, "mean_of_all_stacks": {"electron_barrier_ev": 2.386, "hole_barrier_ev": -0.349, "percent_with_a_gap": 56.25}, "partly_crystallised": false, "strongest_bragg_peak_of_the_cations": 0.333, "closest_pair_across_without_hydrogen": {"atoms": "Se–O", "angstrom": 2.93}, "hydrogens_on_no_anion": 0, "oxygens_with_two_or_more_hydrogens": 0, "quench_ps": 13.8, "structure_from_learned_potential": {"lattice_angstrom": [[11.424, 0.0, 0.0], [-5.712, 9.894, 0.0], [0.0, 0.0, 25.295]], "sites_fractional": [["W", 0.1906, 0.6931, 0.0566], ["Se", 0.8602, 0.3627, 0.9879], ["Se", 0.8589, 0.3621, 0.1193], ["W", 0.3576, 0.028, 0.0566], ["Se", 0.0271, 0.696, 0.9895], ["Se", 0.0226, 0.6929, 0.1214], ["W", 0.1911, 0.1953, 0.0564], ["Se", 0.8584, 0.8602, 0.9891], ["Se", 0.8582, 0.8625, 0.1206], ["W", 0.3577, 0.5276, 0.057], ["Se", 0.0262, 0.1945, 0.9892], ["Se", 0.0219, 0.1939, 0.121], ["W", 0.526, 0.861, 0.0558], ["Se", 0.194, 0.5295, 0.9904], ["Se", 0.1891, 0.526, 0.1223], ["W", 0.5241, 0.3638, 0.0559], ["Se", 0.1914, 0.0291, 0.9912], ["Se", 0.1903, 0.0266, 0.1218], ["W", 0.6921, 0.6952, 0.0555], ["Se", 0.3566, 0.362, 0.9907], ["Se", 0.3575, 0.3609, 0.1226], ["W", 0.858, 0.0277, 0.0541], ["Se", 0.5241, 0.6934, 0.9902], ["Se", 0.5265, 0.6954, 0.1218], ["W", 0.6933, 0.1964, 0.0536], ["Se", 0.3585, 0.8601, 0.9923], ["Se", 0.3589, 0.8611, 0.1218], ["W", 0.8586, 0.5286, 0.0541], ["Se", 0.5225, 0.1956, 0.9908], ["Se", 0.5285, 0.1977, 0.1199], ["W", 0.0241, 0.8605, 0.0558], ["Se", 0.6897, 0.5283, 0.9892], ["Se", 0.6939, 0.5293, 0.121], ["W", 0.0257, 0.3617, 0.0546], ["Se", 0.6902, 0.0263, 0.9883], ["Se", 0.6929, 0.0311, 0.1184], ["N", 0.8717, 0.6185, 0.3329], ["N", 0.6352, 0.826, 0.7309], ["Y", 0.9243, 0.6987, 0.7992], ["Y", 0.6589, 0.0454, 0.2978], ["N", 0.6953, 0.9804, 0.6016], ["N", 0.4685, 0.0409, 0.6005], ["O", 0.6712, 0.2452, 0.319], ["Y", 0.6323, 0.6233, 0.4814], ["Y", 0.2094, 0.121, 0.3881], ["O", 0.8517, 0.5959, 0.7228], ["N", 0.0064, 0.6524, 0.4545], ["Y", 0.3446, 0.3862, 0.7162], ["Y", 0.9707, 0.4725, 0.854], ["O", 0.5549, 0.0099, 0.3833], ["N", 0.5495, 0.4257, 0.7636], ["Y", 0.4224, 0.7078, 0.7032], ["Y", 0.8506, 0.6452, 0.2467], ["O", 0.721, 0.9294, 0.2305], ["Y", 0.978, 0.2845, 0.4956], ["O", 0.0705, 0.924, 0.4321], ["O", 0.9734, 0.1549, 0.7376], ["Y", 0.8731, 0.4311, 0.331], ["Y", 0.5265, 0.1875, 0.3853], ["Y", 0.9598, 0.7956, 0.6673], ["O", 0.336, 0.553, 0.245], ["N", 0.831, 0.3344, 0.5378], ["Y", 0.2199, 0.4596, 0.5927], ["Y", 0.8941, 0.9479, 0.4212], ["O", 0.7222, 0.1714, 0.2223], ["O", 0.8321, 0.4463, 0.2457], ["Y", 0.0503, 0.7695, 0.372], ["O", 0.2193, 0.2495, 0.7903], ["Y", 0.5565, 0.6971, 0.2483], ["O", 0.9686, 0.867, 0.7495], ["Y", 0.2997, 0.4752, 0.4034], ["O", 0.0658, 0.9644, 0.3333], ["O", 0.4965, 0.6287, 0.8611], ["Y", 0.2204, 0.9797, 0.2695], ["Y", 0.6537, 0.5694, 0.348], ["N", 0.8732, 0.3172, 0.7904], ["Y", 0.6143, 0.2972, 0.2443], ["O", 0.091, 0.2477, 0.557], ["O", 0.3647, 0.1505, 0.3298], ["O", 0.298, 0.1888, 0.6826], ["O", 0.7468, 0.7484, 0.2859], ["Y", 0.8684, 0.4969, 0.5955], ["O", 0.8169, 0.5321, 0.8581], ["O", 0.175, 0.9249, 0.654], ["Y", 0.7063, 0.3694, 0.7251], ["Y", 0.7872, 0.8567, 0.5812], ["N", 0.5683, 0.4677, 0.2638], ["O", 0.6852, 0.7499, 0.409], ["Y", 0.9742, 0.1963, 0.8209], ["O", 0.8511, 0.8416, 0.5007], ["O", 0.0978, 0.3791, 0.8684], ["Y", 0.3428, 0.3785, 0.2769], ["O", 0.5754, 0.7008, 0.5475], ["Y", 0.9969, 0.2491, 0.3656], ["N", 0.2768, 0.9305, 0.8802], ["Y", 0.0094, 0.3606, 0.7059], ["Y", 0.3048, 0.453, 0.8411], ["Y", 0.6712, 0.6465, 0.7233], ["O", 0.4852, 0.5562, 0.6704], ["Y", 0.1478, 0.137, 0.6148], ["O", 0.3708, 0.1614, 0.4514], ["O", 0.32, 0.6826, 0.3991], ["O", 0.0001, 0.7161, 0.5884], ["Y", 0.4915, 0.842, 0.5686], ["O", 0.6603, 0.4148, 0.4044], ["Y", 0.914, 0.957, 0.2749], ["O", 0.3209, 0.8286, 0.705], ["O", 0.8103, 0.2375, 0.6742], ["Y", 0.617, 0.5212, 0.8551], ["N", 0.2777, 0.8206, 0.5293], ["O", 0.4385, 0.0655, 0.2378], ["O", 0.1909, 0.0569, 0.5417], ["Y", 0.6931, 0.1758, 0.6004], ["Y", 0.2648, 0.2687, 0.5015], ["O", 0.8981, 0.3367, 0.4177], ["Y", 0.1164, 0.0682, 0.736], ["O", 0.4522, 0.5724, 0.3427], ["O", 0.361, 0.3712, 0.5751], ["Y", 0.5369, 0.8131, 0.3811], ["O", 0.6703, 0.383, 0.6385], ["Y", 0.265, 0.6499, 0.3042], ["O", 0.7182, 0.5268, 0.5309], ["O", 0.1718, 0.162, 0.2446], ["O", 0.0629, 0.5206, 0.6342], ["Y", 0.1969, 0.6585, 0.4702], ["O", 0.0864, 0.4652, 0.3315], ["O", 0.0967, 0.6656, 0.8159], ["Y", 0.8147, 0.4511, 0.4649], ["Y", 0.7942, 0.017, 0.6871], ["O", 0.5494, 0.1636, 0.7479], ["O", 0.0139, 0.8542, 0.2336], ["Y", 0.6522, 0.12, 0.8129], ["O", 0.3502, 0.6826, 0.618], ["O", 0.4269, 0.4579, 0.4585], ["O", 0.4153, 0.3512, 0.8699], ["O", 0.7373, 0.7064, 0.8094], ["O", 0.2678, 0.018, 0.7709], ["O", 0.1847, 0.4714, 0.4959], ["O", 0.549, 0.1932, 0.8635], ["O", 0.1656, 0.337, 0.6631], ["O", 0.497, 0.8175, 0.2982], ["O", 0.7781, 0.0355, 0.8419], ["O", 0.1997, 0.7985, 0.3097], ["Y", 0.6296, 0.8227, 0.8218], ["Y", 0.5731, 0.4998, 0.6018], ["N", 0.95, 0.9802, 0.6453], ["Y", 0.0353, 0.8226, 0.5096], ["O", 0.7489, 0.6862, 0.6362], ["Y", 0.4105, 0.2225, 0.8056], ["O", 0.4883, 0.9042, 0.8152], ["Y", 0.3652, 0.0403, 0.5267], ["Y", 0.2018, 0.7584, 0.6198], ["O", 0.2996, 0.5345, 0.7578], ["N", 0.0602, 0.1797, 0.4383], ["N", 0.836, 0.0436, 0.3412], ["O", 0.2181, 0.3027, 0.349], ["Y", 0.286, 0.8435, 0.7914], ["Y", 0.3845, 0.0495, 0.6832], ["H", 0.7239, 0.9896, 0.203], ["H", 0.809, 0.2512, 0.2194], ["H", 0.4501, 0.0245, 0.2064], ["H", 0.1585, 0.161, 0.2069], ["H", 0.2037, 0.9496, 0.8929], ["H", 0.3672, 0.0172, 0.8857], ["H", 0.554, 0.222, 0.8995], ["H", 0.2779, 0.8638, 0.9066]]}, "structure_after_r2scan": {"lattice_angstrom": [[11.424, 0.0, 0.0], [-5.712, 9.894, 0.0], [0.0, 0.0, 25.295]], "sites_fractional": [["W", 0.2179, 0.7272, 0.0531], ["Se", 0.886, 0.3953, 0.9858], ["Se", 0.8858, 0.3946, 0.1188], ["W", 0.3848, 0.0617, 0.0541], ["Se", 0.0506, 0.7271, 0.9872], ["Se", 0.0508, 0.727, 0.1193], ["W", 0.2187, 0.2291, 0.0542], ["Se", 0.8847, 0.8936, 0.9865], ["Se", 0.8862, 0.8968, 0.1194], ["W", 0.3836, 0.5609, 0.0545], ["Se", 0.0534, 0.2281, 0.9868], ["Se", 0.0494, 0.228, 0.119], ["W", 0.5531, 0.8952, 0.0534], ["Se", 0.2199, 0.5623, 0.9867], ["Se", 0.2157, 0.5606, 0.1198], ["W", 0.5497, 0.3973, 0.0546], ["Se", 0.2191, 0.0635, 0.9883], ["Se", 0.2172, 0.0597, 0.1198], ["W", 0.7191, 0.7294, 0.0537], ["Se", 0.3837, 0.396, 0.9881], ["Se", 0.3831, 0.395, 0.1215], ["W", 0.8849, 0.0608, 0.052], ["Se", 0.551, 0.7274, 0.9879], ["Se", 0.5517, 0.7281, 0.1201], ["W", 0.72, 0.2293, 0.0525], ["Se", 0.3875, 0.896, 0.9883], ["Se", 0.3852, 0.8933, 0.1193], ["W", 0.8845, 0.5604, 0.0527], ["Se", 0.5505, 0.2312, 0.9892], ["Se", 0.5543, 0.2306, 0.1191], ["W", 0.0508, 0.8942, 0.0534], ["Se", 0.7159, 0.5615, 0.9877], ["Se", 0.7203, 0.5632, 0.1199], ["W", 0.0521, 0.3954, 0.0523], ["Se", 0.7177, 0.061, 0.986], ["Se", 0.7205, 0.0632, 0.1173], ["N", 0.863, 0.614, 0.3347], ["N", 0.6296, 0.8133, 0.7313], ["Y", 0.9196, 0.6887, 0.7995], ["Y", 0.6554, 0.0381, 0.3022], ["N", 0.6903, 0.973, 0.6049], ["N", 0.464, 0.036, 0.6008], ["O", 0.6629, 0.2331, 0.3217], ["Y", 0.6242, 0.616, 0.4832], ["Y", 0.2015, 0.1134, 0.3878], ["O", 0.846, 0.583, 0.7238], ["N", 0.998, 0.6444, 0.4558], ["Y", 0.3394, 0.3728, 0.7168], ["Y", 0.9662, 0.4609, 0.8528], ["O", 0.5497, 0.0009, 0.3873], ["N", 0.5449, 0.4139, 0.7657], ["Y", 0.4177, 0.694, 0.7026], ["Y", 0.8408, 0.6358, 0.2496], ["O", 0.7143, 0.9229, 0.2297], ["Y", 0.9743, 0.2772, 0.4969], ["O", 0.0634, 0.9168, 0.4326], ["O", 0.9744, 0.1483, 0.7365], ["Y", 0.8609, 0.4234, 0.3351], ["Y", 0.5196, 0.1786, 0.388], ["Y", 0.9523, 0.7837, 0.6671], ["O", 0.3297, 0.5525, 0.244], ["N", 0.8287, 0.3278, 0.539], ["Y", 0.2279, 0.4554, 0.5913], ["Y", 0.887, 0.9397, 0.4225], ["O", 0.7011, 0.1561, 0.2233], ["O", 0.8172, 0.435, 0.2477], ["Y", 0.0446, 0.7621, 0.3731], ["O", 0.2166, 0.2362, 0.791], ["Y", 0.549, 0.6954, 0.2513], ["O", 0.9593, 0.8546, 0.7497], ["Y", 0.2904, 0.4676, 0.4049], ["O", 0.0588, 0.9559, 0.3331], ["O", 0.4903, 0.6128, 0.8623], ["Y", 0.2096, 0.9726, 0.2695], ["Y", 0.6444, 0.5636, 0.3504], ["N", 0.8635, 0.3044, 0.7907], ["Y", 0.5985, 0.2869, 0.2493], ["O", 0.0916, 0.2426, 0.5564], ["O", 0.3593, 0.1396, 0.3309], ["O", 0.2933, 0.1775, 0.6823], ["O", 0.7386, 0.7412, 0.2874], ["Y", 0.8698, 0.488, 0.5982], ["O", 0.8141, 0.5225, 0.8605], ["O", 0.1679, 0.911, 0.6583], ["Y", 0.7098, 0.3545, 0.7273], ["Y", 0.7755, 0.8441, 0.5825], ["N", 0.5583, 0.4618, 0.2652], ["O", 0.6769, 0.7412, 0.4097], ["Y", 0.9676, 0.1853, 0.8192], ["O", 0.8432, 0.8335, 0.5017], ["O", 0.0926, 0.3669, 0.8682], ["Y", 0.3332, 0.3764, 0.2769], ["O", 0.5662, 0.7043, 0.5435], ["Y", 0.9913, 0.2439, 0.3666], ["N", 0.2468, 0.9156, 0.8788], ["Y", 0.0137, 0.3549, 0.7047], ["Y", 0.2996, 0.4365, 0.841], ["Y", 0.6665, 0.633, 0.7235], ["O", 0.4798, 0.5414, 0.6707], ["Y", 0.1401, 0.1285, 0.6148], ["O", 0.3627, 0.1521, 0.4517], ["O", 0.3086, 0.6744, 0.3998], ["O", 0.996, 0.7065, 0.5892], ["Y", 0.4864, 0.8395, 0.5693], ["O", 0.6581, 0.4053, 0.4036], ["Y", 0.9052, 0.9485, 0.2758], ["O", 0.3199, 0.8183, 0.706], ["O", 0.8116, 0.2353, 0.6751], ["Y", 0.6121, 0.5066, 0.8531], ["N", 0.2712, 0.8123, 0.5303], ["O", 0.4158, 0.0727, 0.2291], ["O", 0.1846, 0.0473, 0.5425], ["Y", 0.6897, 0.1697, 0.6023], ["Y", 0.2603, 0.259, 0.5011], ["O", 0.8926, 0.3295, 0.4192], ["Y", 0.1127, 0.0531, 0.7358], ["O", 0.4424, 0.5709, 0.3425], ["O", 0.3627, 0.3664, 0.5729], ["Y", 0.5254, 0.8012, 0.3837], ["O", 0.6696, 0.3686, 0.6402], ["Y", 0.2558, 0.6433, 0.3056], ["O", 0.7077, 0.5161, 0.5321], ["O", 0.164, 0.158, 0.2452], ["O", 0.0629, 0.5141, 0.636], ["Y", 0.188, 0.65, 0.4716], ["O", 0.0754, 0.4599, 0.3321], ["O", 0.09, 0.6515, 0.8139], ["Y", 0.808, 0.4429, 0.4675], ["Y", 0.7901, 0.0078, 0.6884], ["O", 0.5451, 0.1511, 0.7492], ["O", 0.0033, 0.8466, 0.232], ["Y", 0.6412, 0.1027, 0.8153], ["O", 0.3485, 0.6759, 0.6182], ["O", 0.4236, 0.4498, 0.4559], ["O", 0.4118, 0.3335, 0.8721], ["O", 0.7317, 0.6933, 0.8098], ["O", 0.2633, 0.0044, 0.7711], ["O", 0.1817, 0.4642, 0.4953], ["O", 0.5292, 0.1644, 0.8661], ["O", 0.1663, 0.3297, 0.6612], ["O", 0.4899, 0.8152, 0.3005], ["O", 0.7732, 0.0225, 0.8407], ["O", 0.1904, 0.791, 0.3087], ["Y", 0.6231, 0.8079, 0.8216], ["Y", 0.571, 0.4766, 0.6042], ["N", 0.9426, 0.968, 0.6449], ["Y", 0.0283, 0.8162, 0.511], ["O", 0.7409, 0.6704, 0.6354], ["Y", 0.4049, 0.208, 0.8055], ["O", 0.4811, 0.8899, 0.8187], ["Y", 0.3594, 0.0323, 0.5269], ["Y", 0.1972, 0.7487, 0.6215], ["O", 0.2915, 0.519, 0.758], ["N", 0.0557, 0.1732, 0.4382], ["N", 0.8322, 0.0379, 0.3421], ["O", 0.2128, 0.2981, 0.3493], ["Y", 0.281, 0.8294, 0.7916], ["Y", 0.3808, 0.0388, 0.6838], ["H", 0.7139, 0.9931, 0.2081], ["H", 0.7874, 0.2391, 0.2212], ["H", 0.4406, 0.0286, 0.2026], ["H", 0.1513, 0.1548, 0.2074], ["H", 0.1896, 0.9611, 0.88], ["H", 0.3432, 0.988, 0.8888], ["H", 0.5293, 0.2148, 0.8967], ["H", 0.2122, 0.8452, 0.908]]}, "definitions": "The barrier for holes is the channel's valence edge less the insulator's, and that for electrons is the insulator's conduction edge less the channel's. By our own rule, the glass's valence edge passes over one filled level for every 20 anions, which in oxides usually puts it 0.2 to 0.7 eV under the highest, and with nitrogen can put it further. Its conduction edge passes over up to as many empty levels that are spread over fewer than ten atoms.", "run_times": ["r²SCAN and HSE06 on the channel in our DFT code, 2 runs (3 to 12 atoms): 24 to 45 s each on 16 vCPUs (AMD EPYC, Intel Xeon).", "melt, quench and vibrations of the glass with PET-MAD, 6 runs (97 atoms): 2,168 to 2,797 s each on 4 vCPUs (AMD EPYC).", "r²SCAN relaxation of the glass in our DFT code, 6 runs (97 atoms): 116 to 589 s each on 16 vCPUs (AMD EPYC, Intel Xeon).", "levels of the glass in our DFT code, once with HSE06 and twice with dielectric-dependent PBE0, 6 runs (97 atoms): 223 to 347 s each on 16 vCPUs (AMD EPYC).", "melt and quench of the film with PET-MAD, 16 runs (130 atoms): 1,766 to 2,475 s each on 4 vCPUs (AMD EPYC).", "relaxation of the sheet on the film with PET-MAD and D3, 16 runs (166 atoms): 445 to 884 s each on 4 vCPUs (AMD EPYC).", "r²SCAN+rVV10 relaxation of the stack in our DFT code, 16 runs (166 atoms): 114 to 439 s each on 16 vCPUs (AMD EPYC, Intel Xeon)."]}